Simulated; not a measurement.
{"formula": "In2Ti6Si2O(PO4)12", "space_group": "R-3", "property": "Bader charges", "method": {"name": "r²SCAN, with Bader's analysis of the density", "program": "our DFT code", "known_error": "In our tests on over 100 crystals, our DFT code's and VASP's mean charges of an element differed by 0.01 e in the median, and by about 0.3 e at most, in perchlorates, where our DFT code's match a calculation with all the electrons."}, "notes": ["Sites are numbered by element in the order of the structure's list, and are given only where an element's atoms differ by 0.05 e or more.", "A Bader charge is not an oxidation state: in a salt it's usually smaller, and in an alloy it also counts how the atoms share the space.", "Our own script averages the atoms' charges, and gives any maximum of the density on a bond between two like atoms of a non-metal or metalloid to those atoms.", "The remaining notes are on the crystal's structure and ground state.", "In a wide-gap oxide of Ti, V, Nb, Ta, Mo or W, the gap in r²SCAN is typically 0 to 15% below the measured edge of absorption, by our tests."], "structure": {"cell": {"a": 8.499, "c": 44.765}, "sites": [["In", "6c", 0, 0, 0.3271], ["Ti", "6c", 0, 0, 0.1563], ["Ti", "6c", 0, 0, 0.2563], ["Ti", "6c", 0, 0, 0.4305], ["Si", "6c", 0, 0, 0.0357], ["P", "18f", 0.0013, 0.2859, 0.7928], ["P", "18f", 0.0008, 0.295, 0.6226], ["O", "3a", 0, 0, 0], ["O", "18f", 0.0005, 0.187, 0.4531], ["O", "18f", 0.0038, 0.1881, 0.5962], ["O", "18f", 0.0167, 0.184, 0.951], ["O", "18f", 0.0316, 0.2016, 0.7637], ["O", "18f", 0.0387, 0.1909, 0.2903], ["O", "18f", 0.0399, 0.2371, 0.6524], ["O", "18f", 0.0578, 0.8479, 0.8675], ["O", "18f", 0.061, 0.8531, 0.1823]], "relaxed_in": "r²SCAN", "starting_structure": "a calculated one from the Materials Project"}, "values": {"mean_charges_e": {"In": 2.13, "Ti": 2.47, "Si": 3.38, "P": 3.92, "O": -1.49}, "charges_of_unlike_sites_e": {"Ti1": 2.49, "Ti2": 2.42, "Ti3": 2.5, "O1": -1.69, "O2": -1.42, "O3": -1.5, "O4": -1.64, "O5": -1.38, "O6": -1.5, "O7": -1.51, "O8": -1.44, "O9": -1.46}, "mean_basin_volumes_Å3": {"In": 11.7, "Ti": 6.8, "Si": 2.7, "P": 2.8, "O": 16.2}}, "ground_state": {"method": "r²SCAN", "program": "our DFT code", "energy_above_hull_meV_per_atom": 0, "magnetic_order": "none"}, "notes_on_the_results": {"notes": ["The basins leave out 4% of the cell, where the density is under 0.001 electrons per bohr³."]}, "run_times": {"this_property": ["Our DFT code, r²SCAN single point with Bader charges (71 atoms, 49 k-points): 68 s on 16 vCPUs (Intel Xeon)."]}}